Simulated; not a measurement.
{"formula": "BaGaIO6", "space_group": "P312", "property": "relaxed structure and formation energy", "method": {"name": "r²SCAN", "program": "dft", "known_error": "On oxides and halides in our tests, it missed measured formation enthalpies by 0.07 eV per atom and volumes by 1% on average. Its competing phases and elements may have used any of our builds. Put on one zero, their energies agreed within 0.13 meV per atom in nine of ten, but about one magnetic run in fifty ended in another state."}, "notes": ["A learned potential took the relaxation's first steps, and DFT finished it. No distortion of lower symmetry was looked for, except any that an order of spins or orbitals brings, so the crystal may be unstable against one.", "The values with spin–orbit coupling rest on a further run, with no atom moved. All the others leave it out.", "The hull is built from a list of measured and predicted phases of these elements, in the same method. Most of those were relaxed by a learned potential and then loosely by DFT, which in a few left the potential's cell as it was.", "The formation energy is relative to bcc Ba, α-Ga, solid I₂ and O₂ molecules.", "Our list of phases has no other structure of this formula, so none was compared.", "The gap in r²SCAN is typically 20 to 30% too narrow, by our tests."], "values": {"formation_energy_eV_per_atom": -1.602, "energy_above_hull_meV_per_atom": 0, "cohesive_energy_eV_per_atom": 4.18, "band_gap_eV": 3.3, "gap_is_direct": false, "least_direct_gap_eV": 3.37, "density_g_per_cm3": 5.32, "volume_Å3_per_atom": 14.91, "magnetic_order": "none", "formation_energy_with_spin_orbit_eV_per_atom": -1.592, "band_gap_with_spin_orbit_eV": 3.29, "least_direct_gap_with_spin_orbit_eV": 3.36, "dimensions_of_bonding": 3, "is_polar": false, "nearest_neighbours_Å": {"I–O": 1.89, "Ga–O": 1.99, "Ba–O": 2.69}, "neighbours": {"Ba": "6 O at 2.69 Å [BaO₆ octahedron, angles 79 to 103°]", "Ga": "6 O at 1.99 Å [GaO₆ octahedron, angles 77 to 99°]", "I": "6 O at 1.89 Å [IO₆ octahedron, angles 82 to 99°]", "O": "1 I at 1.89 Å, 1 Ga at 1.99 Å (I–O–Ga 100°) and 1 Ba at 2.69 Å"}, "lowest_mixture_of_other_formulas": [{"formula": "Ba(IO3)2", "space_group": "C2/c", "share_of_atoms": 0.375, "formation_energy_eV_per_atom": -1.139, "structure_is_from": "the Materials Project"}, {"formula": "Ga2O3", "space_group": "C2/m", "share_of_atoms": 0.278, "formation_energy_eV_per_atom": -2.087, "structure_is_from": "the Materials Project"}, {"formula": "Ba5I2O12", "space_group": "Pnma", "share_of_atoms": 0.264, "formation_energy_eV_per_atom": -2.07, "structure_is_from": "the Materials Project"}, {"formula": "O2", "space_group": "C2/m", "share_of_atoms": 0.083, "formation_energy_eV_per_atom": -0.028, "structure_is_from": "the Materials Project"}], "energy_above_that_mixture_meV_per_atom": -46}, "structure": {"cell": {"a": 5.163, "c": 5.813}, "sites": [["Ba", "1a", 0, 0, 0], ["Ga", "1d", "1/3", "2/3", 0.5], ["I", "1f", "2/3", "1/3", 0.5], ["O", "6l", 0.3911, 0.0144, 0.6866]], "relaxed_in": "r²SCAN", "before_relaxation": {"source": "a calculated one from the Alexandria database", "space_group": "P312", "cell": {"a": 5.24, "c": 5.854}, "sites": [["Ba", "1a", 0, 0, 0], ["Ga", "1d", "1/3", "2/3", 0.5], ["I", "1f", "2/3", "1/3", 0.5], ["O", "6l", 0.3929, 0.0147, 0.6886]]}}, "notes_on_the_results": {"notes": ["Through its 6 O, Ba shares corners with 6 Ga and 6 I. Through its 6 O, Ga shares edges with 3 I, and corners with 6 Ba. Through its 6 O, I shares edges with 3 Ga, and corners with 6 Ba.", "The relaxed crystal is itself among the listed phases, one from Alexandria.", "No moments survive from a start with parallel spins.", "The band gap is indirect, from a point near k = (0.13, 0.13, 0.08) to Γ. The least direct gap lies at Γ. Here k is in the reciprocal axes of the conventional cell."]}, "run_times": {"relaxation_and_ground_state": ["The learned potential PET-MAD, first guess at the structure, which DFT may not use (9 atoms): 12 s on 4 vCPUs (AMD EPYC).", "r²SCAN single point, 3 runs (9 atoms): from 9 s (4×4×4 k-mesh) to 17 s (7×7×7 k-mesh) on 4 vCPUs (Intel Xeon), summing to 40 s.", "r²SCAN relaxation (9 atoms, 81 k-points, 6 steps): 17 s on 4 vCPUs (Intel Xeon).", "r²SCAN single point with band energies, 2 runs (9 atoms, 81 k-points): 13 s (bands at 15 k-points) and 23 s (bands at 67 k-points) on 4 vCPUs (Intel Xeon).", "r²SCAN+SOC single point with band energies (9 atoms, 4×4×4 k-mesh, bands at 11 k-points): 25 s on 4 vCPUs (Intel Xeon).", "Together these used 8.7 vCPU-minutes."]}}